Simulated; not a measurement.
{"formula": "CdSnSCl2", "space_group": "Cmcm", "property": "effective masses", "method": {"name": "r²SCAN+rVV10 without spin–orbit coupling or phonons, as the bare bands' conductivity masses, averaged over each edge's carriers at 300 K", "program": "The DFT code and BoltzTraP2 26.3.1", "known_error": "In our tests against HSE06 with spin–orbit coupling, r²SCAN's mean masses were 8% off for the electrons of 12 semiconductors and 13% off for the holes of nine, which were mostly too light."}, "notes": ["The layers lie in the ac plane.", "A carrier's mass is the harmonic mean over directions.", "The distance to the next band is the least at one k-point, among the states within 0.1 eV of the edge.", "Spin–orbit coupling on its heavy atoms can change the masses markedly.", "Spin–orbit coupling splits a degenerate valence top, and can make the holes' density-of-states mass lighter.", "Coordinates of k are in the reciprocal axes of the conventional cell.", "The remaining notes are on the crystal's structure and ground state.", "The gap in r²SCAN+rVV10 is typically 20 to 30% too narrow, by our tests."], "caution": "Some of these results are doubtful; see the notes after them.", "structure": {"cell": {"a": 3.982, "b": 12.956, "c": 9.551}, "sites": [["Cd", "4a", 0, 0, 0], ["Sn", "4c", 0, 0.2957, 0.25], ["S", "4c", 0, 0.9309, 0.25], ["Cl", "8f", 0, 0.3602, 0.5431]], "relaxed_in": "r²SCAN+rVV10", "starting_structure": "a calculated one from the Open Quantum Materials Database"}, "values": {"electron_mass_mₑ": 0.75, "electron_masses_by_direction_mₑ": {"along a": 0.41, "along c": 0.84, "along b": 2.7}, "electron_mass_within_layers_mₑ": 0.55, "electron_density_of_states_mass_mₑ": 1.0, "effective_density_of_conduction_states_at_300_K_per_cm3": 2.7e+19, "conduction_bottom_at": "Γ", "distance_to_the_next_conduction_band_eV": 0.25, "hole_mass_mₑ": 2.3, "hole_masses_by_direction_mₑ": {"along a": 2.0, "along b": 2.0, "along c": 3.4}, "hole_mass_within_layers_mₑ": 2.5, "hole_density_of_states_mass_mₑ": 3.7, "effective_density_of_valence_states_at_300_K_per_cm3": 1.8e+20, "valence_top_at": "zone-boundary point k = (0, 1, 0.5)", "distance_to_the_next_valence_band_eV": 0.0}, "ground_state": {"method": "r²SCAN+rVV10", "program": "dft", "energy_above_hull_meV_per_atom": 0, "magnetic_order": "none"}, "notes_on_the_results": {"notes": ["Two bands meet at the valence top, to within 5 meV.", "HSE06 puts the conduction bottom at zone-boundary point k = (0, 1, 0), so the electrons' masses may differ from these."]}, "run_times": {"this_property": ["r²SCAN+rVV10 single point with band energies, 6 runs (10 atoms, 48 k-points): from 6 s (bands at 72 k-points) to 11 s (bands at 320 k-points) on 16 vCPUs, summing to 56 s.", "r²SCAN+rVV10 single point with band energies (10 atoms, 48 k-points, bands at 1 k-point): 5 s on 4 vCPUs (Intel Xeon).", "BoltzTraP2, band interpolation and Boltzmann transport (10 atoms, 5 bands, 600 irreducible k-points): 25 s on 4 vCPUs (Intel Xeon).", "Together these used 17 vCPU-minutes."]}}